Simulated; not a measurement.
{"formula": "Mn7ZnN2", "space_group": "P4/mmm", "property": "surface energy and work function", "of": {"face": "(0 0 1)", "terminations": ["Mn2N, with 2 Mn at 1.85 Å beneath it as cut", "MnZn, with Mn2N at 2.00 Å beneath it as cut"]}, "method": {"name": "r²SCAN on a slab", "program": "dft", "known_error": "In our r²SCAN tests on four faces of Fe and Ni, work functions were 0.25 to 1.0 eV too low, and Fe's mean surface energy matched measurement; other magnets' are untested."}, "notes": ["The slab was started in the crystal's magnetic order, and no other was tried at the face.", "The surface stress is rough: in our test on one face of a metal, it went from 0.8 to 1.9 N/m with the mesh and the thickness.", "The moments are sizes, for each element's outermost atoms, however deep those lie. Each is within a sphere whose radius is about 0.4 of its atom's shortest bond, so a change in that bond at the face changes the value by that alone.", "The cut breaks 25.4 Mn–Mn (2.84 Å), 25.4 Mn–Zn (2.84 Å) and 6.4 Mn–N (1.95 Å) bonds per nm², for the two new faces together.", "The slab's two sides differ, so its energy and stress are their means, and any pair of numbers is in the order of the terminations.", "The slab is bare and stoichiometric. A learned potential (PET-OMat) chose its cut and starting positions, from which r²SCAN relaxed it, with its middle held. A reconstruction may have been missed, and no other thickness was tried.", "The remaining notes are on the crystal's structure and ground state.", "r²SCAN can give a metal moments that are too large, or that the real one lacks, and can choose the wrong order.", "r²SCAN's large moments on Mn made several metals' volumes over 5% too large in our tests."], "structure": {"cell": {"a": 3.967, "c": 7.715}, "sites": [["Mn", "1a", 0, 0, 0], ["Mn", "1b", 0, 0, 0.5], ["Mn", "1c", 0.5, 0.5, 0], ["Mn", "4i", 0, 0.5, 0.2371], ["Zn", "1d", 0.5, 0.5, 0.5], ["N", "2g", 0, 0, 0.2471]], "relaxed_in": "r²SCAN", "starting_structure": "a calculated one, made by putting other elements into a structure from the Materials Project or the Crystallography Open Database and relaxing it with the learned potential PET-OMat", "slab": {"atoms": 20, "thickness_A": 15.4, "surface_cell": {"a": 3.97, "b": 3.97, "gamma": 90.0}}}, "values": {"mean_surface_energy_J_per_m2": 1.34, "work_function_eV": [3.62, 4.13], "mean_tensile_surface_stress_averaged_over_directions_N_per_m": 1.5, "outer_atoms_move_out_from_slab_middle_A": [{"N": 0.07, "Mn": -0.05}, {"Mn": 0.12, "Zn": -0.17}], "moment_within_spheres_of_topmost_atoms_μB": [{"Mn": 3.28}, {"Mn": 3.8}], "their_moment_within_spheres_in_the_crystal_μB": [{"Mn": 3.08}, {"Mn": 3.12}]}, "ground_state": {"method": "r²SCAN", "program": "dft", "energy_above_hull_meV_per_atom": 0, "magnetic_order": "ferrimagnetic"}, "run_times": {"this_property": ["The learned potential PET-OMat, first guess at the structure, which DFT may not use (10 atoms): 8 s on 4 vCPUs (Intel Xeon).", "The learned potential PET-OMat, screening and relaxations of candidate slabs, 3 runs (at most 96 atoms): from 29 s (1 face) to 3.1 min (12 faces) on 16 vCPUs (AMD EPYC), summing to 4.6 min.", "r²SCAN relaxation in a fixed cell (20 atoms, 100 k-points, spin-polarised, cell with vacuum, 5 steps): 5 s on one H100 GPU.", "r²SCAN relaxation in a fixed cell, 4 runs (spin-polarised, cell with vacuum, 6 steps): from 1.7 min (30 atoms, 50 k-points) to 6.8 min (60 atoms, 25 k-points) on 16 vCPUs (Intel Xeon), summing to 14 min.", "r²SCAN single point, 4 runs (spin-polarised): from 63 s (10 atoms, 1,764 k-points) to 5.2 min (30 atoms, 98 k-points, cell with vacuum) on 4 vCPUs (Intel Xeon), summing to 14 min.", "r²SCAN single point, 5 runs (spin-polarised): from 83 s (10 atoms, 1,862 k-points) to 5.5 min (60 atoms, 49 k-points, cell with vacuum) on 16 vCPUs (Intel Xeon), summing to 14 min.", "Together these used 9.5 vCPU-hours and 5 s of an H100.", "These runs were for 5 cuts of its faces together."]}}